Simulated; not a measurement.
{"series": "Ions by the loss of CO from M(CO)3(PMe3), in the gas", "what_changes": "the central atom, M", "about": "These values are gathered from the members' own records, and the series may have further members that aren't given here. A pair of members is compared in the methods that have both. The methods disagree on it if two put it in opposite orders, each by more than any stated margin, and it's otherwise too close to tell if one is within that margin. Signs are counted likewise. A percentage is null where the mean size is within the margin. Agreement between methods doesn't show that they're right.", "quantities": [{"quantity": "the threshold at 0 K of dissociative ionisation, in eV", "methods_and_checks": ["A threshold is the least energy that an electron has to bring for the parts at rest, with no barrier or resonance calculated, and a negative one means that the step gives out energy. Single points in PySCF, in a triple-zeta basis with diffuse functions (quadruple zeta for CCSD(T)), on ωB97X-D3(BJ) structures, with a shared spin–orbit shift and, unless the value is vertical, zero-point energy. A member may never have been made. Each ion has the lowest form that any start reached. Other isomers weren't searched for, and may lie lower. The check that follows covers only the members that are marked as within it. On 16 measured thresholds of dissociative ionisation (of halomethanes, three hydrides and three carbonyls), ωB97M-V is off by a mean of 0.25 eV (2.1%), which passes the limit of 3% that was set beforehand, as do its trends."], "members": [{"member": "e⁻ + Mo(CO)3(PMe3) → Mo(CO)2(PMe3)⁺ + CO + 2 e⁻", "note": "ωB97M-V lies 0.44 eV outside the other functionals' range for this value, so the main value is unsure. In smaller compounds of transition metals where it did so, CCSD(T) usually lay towards the others.", "ωB97M-V": 8.13, "PBE0-D3(BJ)": 8.57, "r²SCAN-D4": 8.7, "B2GP-PLYP-D3(BJ)": 8.73}, {"member": "e⁻ + Ru(CO)3(PMe3) → Ru(CO)2(PMe3)⁺ + CO + 2 e⁻", "note": "ωB97M-V lies 0.43 eV outside the other functionals' range for this value, so the main value is unsure. In smaller compounds of transition metals where it did so, CCSD(T) usually lay towards the others.", "ωB97M-V": 7.83, "PBE0-D3(BJ)": 8.26, "r²SCAN-D4": 8.52, "B2GP-PLYP-D3(BJ)": 8.68}, {"member": "e⁻ + Ni(CO)3(PMe3) → Ni(CO)2(PMe3)⁺ + CO + 2 e⁻", "note": "ωB97M-V lies 0.35 eV outside the other functionals' range for this value, so the main value is unsure. In smaller compounds of transition metals where it did so, CCSD(T) usually lay towards the others. The double hybrid lies 1.36 eV outside the other functionals' range for this value. Either side may be wrong, as where one determinant describes a species badly.", "ωB97M-V": 7.52, "PBE0-D3(BJ)": 7.87, "r²SCAN-D4": 8.8, "B2GP-PLYP-D3(BJ)": 10.16}, {"member": "e⁻ + Pt(CO)3(PMe3) → Pt(CO)2(PMe3)⁺ + CO + 2 e⁻", "ωB97M-V": 7.64, "PBE0-D3(BJ)": 7.82, "r²SCAN-D4": 7.97, "B2GP-PLYP-D3(BJ)": 7.94}], "agreement": {"margin": 0.05, "all methods": {"on_each_member's_sign": {"agree": 4, "disagree": 0}, "on_each_pair's_order": {"agree": 2, "disagree": 3, "too_close_to_tell": 1}}, "PBE0-D3(BJ) against ωB97M-V": {"on_each_member's_sign": {"agree": 4, "disagree": 0}, "on_each_pair's_order": {"agree": 5, "disagree": 0, "too_close_to_tell": 1}, "mean_difference": 0.35, "mean_absolute_difference_as_percent_of_the_mean_size": 4.5, "mean_absolute_difference_in_changes_between_members_as_percent_of_their_mean_size": 42.6}, "r²SCAN-D4 against ωB97M-V": {"on_each_member's_sign": {"agree": 4, "disagree": 0}, "on_each_pair's_order": {"agree": 3, "disagree": 3}, "mean_difference": 0.717, "mean_absolute_difference_as_percent_of_the_mean_size": 9.2, "mean_absolute_difference_in_changes_between_members_as_percent_of_their_mean_size": 147.0}, "B2GP-PLYP-D3(BJ) against ωB97M-V": {"on_each_member's_sign": {"agree": 4, "disagree": 0}, "on_each_pair's_order": {"agree": 2, "disagree": 3, "too_close_to_tell": 1}, "mean_difference": 1.1, "mean_absolute_difference_as_percent_of_the_mean_size": 14.1, "mean_absolute_difference_in_changes_between_members_as_percent_of_their_mean_size": 359.9}}}, {"quantity": "the threshold at 0 K of dissociative attachment, with the electron on what remains, in eV", "methods_and_checks": ["A threshold is the least energy that an electron has to bring for the parts at rest, with no barrier or resonance calculated, and a negative one means that the step gives out energy. Single points in PySCF, in a triple-zeta basis with diffuse functions (quadruple zeta for CCSD(T)), on ωB97X-D3(BJ) structures, with a shared spin–orbit shift and, unless the value is vertical, zero-point energy. A member may never have been made. Each ion has the lowest form that any start reached. Other isomers weren't searched for, and may lie lower. Thresholds of attachment aren't checked against measurements."], "members": [{"member": "e⁻ + Mo(CO)3(PMe3) → Mo(CO)2(PMe3)⁻ + CO", "ωB97M-V": 1.1, "PBE0-D3(BJ)": 1.21, "r²SCAN-D4": 1.19, "B2GP-PLYP-D3(BJ)": 1.05}, {"member": "e⁻ + Ru(CO)3(PMe3) → Ru(CO)2(PMe3)⁻ + CO", "ωB97M-V": 0.86, "PBE0-D3(BJ)": 0.97, "r²SCAN-D4": 0.89, "B2GP-PLYP-D3(BJ)": 0.79}, {"member": "e⁻ + Ni(CO)3(PMe3) → Ni(CO)2(PMe3)⁻ + CO", "note": "The double hybrid lies 1.78 eV outside the other functionals' range for this value. Either side may be wrong, as where one determinant describes a species badly. In the reference determinant of B2GP-PLYP-D3(BJ), Ni(CO)2(PMe3)⁻ is a mixture of spins (⟨S²⟩ is 1.21, against 0.75 for a pure doublet), which makes B2GP-PLYP-D3(BJ) less sure.", "ωB97M-V": 0.85, "PBE0-D3(BJ)": 0.84, "r²SCAN-D4": 0.9, "B2GP-PLYP-D3(BJ)": 2.69}, {"member": "e⁻ + Pt(CO)3(PMe3) → Pt(CO)2(PMe3)⁻ + CO", "ωB97M-V": 0.27, "PBE0-D3(BJ)": 0.27, "r²SCAN-D4": 0.21, "B2GP-PLYP-D3(BJ)": 0.29}], "agreement": {"margin": 0.05, "all methods": {"on_each_member's_sign": {"agree": 4, "disagree": 0}, "on_each_pair's_order": {"agree": 4, "disagree": 2}}, "PBE0-D3(BJ) against ωB97M-V": {"on_each_member's_sign": {"agree": 4, "disagree": 0}, "on_each_pair's_order": {"agree": 5, "disagree": 0, "too_close_to_tell": 1}, "mean_difference": 0.0525, "mean_absolute_difference_as_percent_of_the_mean_size": 7.5, "mean_absolute_difference_in_changes_between_members_as_percent_of_their_mean_size": 18.8}, "r²SCAN-D4 against ωB97M-V": {"on_each_member's_sign": {"agree": 4, "disagree": 0}, "on_each_pair's_order": {"agree": 5, "disagree": 0, "too_close_to_tell": 1}, "mean_difference": 0.0275, "mean_absolute_difference_as_percent_of_the_mean_size": 7.5, "mean_absolute_difference_in_changes_between_members_as_percent_of_their_mean_size": 18.8}, "B2GP-PLYP-D3(BJ) against ωB97M-V": {"on_each_member's_sign": {"agree": 4, "disagree": 0}, "on_each_pair's_order": {"agree": 4, "disagree": 1, "too_close_to_tell": 1}, "mean_difference": 0.435, "mean_absolute_difference_as_percent_of_the_mean_size": 64.3, "mean_absolute_difference_in_changes_between_members_as_percent_of_their_mean_size": 232.0}}}]}